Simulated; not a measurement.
{"material": "amorphous Ge₂₆As₁₇Ga₅Se₅₂", "family": "infrared chalcogenide glasses", "design": {"base": "Se", "second": "As", "second_percent": 17, "third": "Ga", "third_percent": 5, "fourth": "Ge", "fourth_percent": 26}, "nominal_atomic_percent": {"As": 17.0, "Ga": 5.0, "Ge": 26.0, "Se": 52.0}, "method": "One cell of this glass, which learned potentials quenched from the melt and DFT then relaxed. One cell's values scatter about the glass's. The melts were cooled under a load, which was chosen to bring six trial glasses near their measured densities. So fast a quench leaves more disorder than a real glass has, and the composition may really crystallise or unmix. VASP then calculated the cells in r²SCAN+rVV10 at one k-point, without spin. A cell counts as relaxed if no force is over 0.15 eV/Å. A learned potential proposes how the ions follow a strain or a field, and directions in which it slides are pinned. That can leave one cell's modulus a fifth too high. The moduli are Voigt's averages, an upper bound. Neighbours are counted within 0.4 Å of the sum of their covalent radii but not across four-membered rings, and their means are over the atoms. The mean bond length averages each kind of bond's median. The formation energy is from the elements' crystals and molecules, whose runs had their own cutoff and k-meshes, with no correction. The electrons' responses are plain r²SCAN's. The spectrum is of independent electrons on a finer mesh, with the empty bands raised by HSE06's shift. Tauc's line is fitted where α is 100,000 to 400,000 per cm. The index is at 1550 nm, from that spectrum alone. The index leaves out the defects' absorption, below the Tauc gap or under 0.25 eV in r²SCAN. A nearly gapless cell's index can be a fifth from the others'.", "check_against_measurements": {"summary": "Against measurements on chalcogenide films and glasses, this method's mean error, and its root-mean-square error in a change, were: density 3% low and 4% (32 cases, and 1 with no value); Young's modulus 14% low and 20% (32 cases); index 7% high and 11% (18 cases); dielectric constant κ 4% high and 24% (8 cases, and 2 with no value); Tauc gap 22% low and 29% (27 cases). Over amorphous materials of all sorts, they were 1% high and 2% for 50 bond lengths, and 1% high and 13% for 53 coordination numbers. Between like materials the Tauc gap did no better than predicting no change. There were too few cases to judge dielectric constant κ. No formation energy or thermal conductivity was compared.", "properties": {"density": {"bar": "met", "least_change_taken_as_resolved": "10%"}, "Young's modulus": {"bar": "missed, with an error in a change of 20%, against a bar of 13% and 44% for predicting no change", "least_change_taken_as_resolved": "22%"}, "refractive index": {"bar": "missed, with an error in a change of 11%, against a bar of 3.5% and 22% for predicting no change", "least_change_taken_as_resolved": "13%"}, "mean bond length": {"bar": "missed, with an error in a change of 2.7% among films, against a bar of 2% and 22% for predicting no change", "least_change_taken_as_resolved": "4%"}, "mean coordination number": {"bar": "missed, with an error in a change of 13% (15% among films), against a bar of 10% and 69% for predicting no change", "least_change_taken_as_resolved": "17%"}}, "failed": {"Tauc gap, between like materials": "an error in a change of 29%, against a bar of 9% and 24% for predicting no change"}}, "atoms_in_the_cell": {"As": 17, "Ga": 5, "Ge": 26, "Se": 52}, "density_g_per_cm3": 4.54, "youngs_modulus_gpa": 26.05, "mean_coordination": 2.86, "mean_bond_length_angstrom": 2.424, "formation_energy_ev_per_atom": -0.169, "static_dielectric_constant": 13.723, "refractive_index": 2.936, "tauc_gap_ev": 1.348, "bulk_modulus_gpa": 18.649, "shear_modulus_gpa": 10.278, "electronic_dielectric_constant": 8.078, "hse06_gap_between_levels_at_gamma_ev": 1.403, "failures": [], "structure_from_the_learned_potential": {"cubic_cell_side_angstrom": 13.969, "positions_angstrom": {"As": [[4.714, 11.354, 13.24], [6.577, 4.791, 0.893], [10.228, 9.371, 6.112], [3.55, 9.133, 13.269], [2.134, 9.304, 11.179], [5.792, 6.337, 7.349], [6.363, 1.519, 10.544], [8.299, 4.987, 5.18], [12.553, 9.817, 12.916], [11.369, 9.24, 8.43], [0.007, 8.082, 11.722], [8.74, 12.706, 5.264], [7.267, 11.841, 3.6], [2.122, 9.47, 1.298], [5.858, 5.428, 4.968], [4.138, 1.1, 11.581], [12.105, 10.146, 4.618]], "Ga": [[7.336, 6.582, 11.856], [11.97, 2.358, 12.393], [0.747, 0.962, 0.302], [5.747, 11.456, 7.34], [2.79, 8.897, 6.701]], "Ge": [[9.424, 13.38, 10.38], [12.072, 0.489, 6.457], [7.208, 8.789, 1.053], [7.54, 1.038, 1.0], [5.24, 3.447, 6.271], [2.241, 5.18, 5.421], [8.544, 2.519, 5.184], [13.585, 11.258, 6.174], [13.129, 7.86, 4.686], [13.835, 4.809, 13.88], [13.247, 3.6, 7.637], [5.278, 8.54, 4.419], [10.077, 1.797, 7.079], [4.717, 1.391, 3.454], [0.376, 10.858, 0.292], [11.328, 13.378, 13.602], [1.428, 12.636, 3.054], [13.96, 7.508, 7.007], [10.051, 13.675, 3.526], [3.955, 13.131, 10.019], [0.042, 7.081, 2.388], [1.001, 2.706, 10.784], [7.32, 3.478, 11.86], [7.75, 8.896, 9.114], [10.057, 7.318, 3.02], [1.02, 11.508, 11.017]], "Se": [[10.904, 3.8, 8.033], [5.896, 13.504, 2.286], [11.899, 4.724, 12.583], [1.678, 12.906, 9.284], [9.922, 1.166, 12.274], [6.425, 1.455, 5.524], [12.414, 1.44, 0.704], [4.53, 9.556, 8.075], [2.801, 8.593, 4.397], [5.376, 11.234, 4.93], [8.597, 9.205, 3.008], [13.808, 4.581, 2.244], [12.242, 7.015, 8.568], [1.187, 6.755, 13.339], [6.349, 4.119, 8.258], [12.652, 11.207, 10.966], [0.72, 9.811, 7.771], [4.952, 13.65, 7.955], [1.847, 0.934, 2.439], [0.324, 4.612, 9.558], [12.296, 0.331, 4.115], [8.483, 3.6, 0.005], [7.046, 10.745, 13.678], [9.84, 8.711, 10.231], [0.136, 1.454, 7.189], [7.9, 11.12, 8.348], [2.164, 6.661, 7.627], [3.154, 2.474, 9.893], [5.138, 8.089, 1.913], [13.286, 1.116, 10.831], [3.242, 11.423, 2.129], [1.502, 12.549, 5.453], [13.326, 11.878, 2.152], [5.437, 2.598, 1.297], [9.207, 1.924, 2.943], [7.923, 7.409, 7.255], [10.857, 7.102, 5.344], [9.742, 12.653, 1.414], [4.748, 11.058, 10.841], [8.533, 0.815, 8.515], [5.487, 5.003, 12.627], [1.575, 3.108, 13.183], [7.203, 13.536, 11.567], [12.052, 12.403, 7.628], [9.001, 5.18, 2.894], [8.519, 7.214, 13.837], [6.07, 8.094, 10.582], [1.509, 12.733, 13.12], [13.728, 4.8, 5.648], [8.637, 4.995, 10.614], [2.957, 2.953, 6.308], [11.78, 7.695, 1.465]]}}, "structure_relaxed_by_dft": {"cubic_cell_side_angstrom": 14.071, "positions_angstrom": {"As": [[4.692, 11.436, 13.286], [6.833, 4.963, 0.979], [10.311, 9.552, 6.153], [3.566, 9.21, 13.312], [2.144, 9.479, 11.256], [5.945, 6.394, 7.401], [6.409, 1.511, 10.634], [8.462, 4.966, 5.232], [12.687, 9.907, 13.007], [11.513, 9.329, 8.473], [0.014, 8.198, 11.772], [8.858, 12.721, 5.321], [7.363, 11.926, 3.627], [2.134, 9.531, 1.241], [6.045, 5.513, 5.014], [4.188, 1.021, 11.648], [12.197, 10.304, 4.639]], "Ga": [[7.378, 6.599, 11.95], [12.023, 2.38, 12.485], [0.718, 0.944, 0.308], [5.783, 11.461, 7.379], [2.741, 8.986, 6.764]], "Ge": [[9.526, 13.525, 10.471], [12.152, 0.49, 6.496], [7.146, 8.871, 1.102], [7.5, 1.158, 1.135], [5.314, 3.513, 6.257], [2.23, 5.258, 5.421], [8.636, 2.482, 5.228], [13.724, 11.355, 6.196], [13.189, 8.008, 4.621], [13.929, 4.88, 13.934], [13.322, 3.584, 7.801], [5.241, 8.628, 4.476], [10.145, 1.765, 7.148], [4.737, 1.293, 3.558], [0.423, 10.972, 0.254], [11.332, 13.501, 13.676], [1.453, 12.717, 3.031], [13.996, 7.403, 6.912], [10.165, 13.678, 3.571], [4.023, 13.194, 10.048], [13.995, 7.236, 2.309], [1.006, 2.692, 10.911], [7.367, 3.479, 12.004], [7.878, 8.928, 9.192], [10.044, 7.389, 3.016], [1.022, 11.681, 11.091]], "Se": [[10.973, 3.744, 8.172], [5.887, 13.569, 2.313], [11.981, 4.759, 12.641], [1.727, 13.036, 9.339], [9.923, 1.254, 12.354], [6.468, 1.482, 5.567], [12.48, 1.421, 0.691], [4.597, 9.52, 8.06], [2.761, 8.749, 4.444], [5.452, 11.328, 4.956], [8.505, 9.217, 3.091], [13.826, 4.713, 2.203], [12.257, 7.052, 8.502], [1.207, 6.795, 13.352], [6.341, 4.126, 8.306], [12.755, 11.315, 11.069], [0.652, 9.853, 7.772], [4.981, 13.679, 7.956], [1.878, 0.922, 2.414], [0.374, 4.611, 9.654], [12.391, 0.321, 4.153], [8.572, 3.6, 0.041], [7.019, 10.87, 13.88], [9.975, 8.847, 10.305], [0.121, 1.489, 7.193], [7.927, 11.158, 8.433], [2.14, 6.723, 7.633], [3.163, 2.471, 10.016], [5.09, 8.137, 1.958], [13.361, 1.122, 10.93], [3.275, 11.462, 2.118], [1.524, 12.647, 5.434], [13.451, 11.979, 2.125], [5.558, 2.726, 1.595], [9.308, 1.839, 3.011], [8.137, 7.353, 7.409], [10.908, 7.243, 5.317], [9.952, 12.61, 1.464], [4.78, 11.096, 10.867], [8.583, 0.751, 8.559], [5.589, 5.045, 12.851], [1.545, 3.105, 13.304], [7.248, 13.596, 11.582], [12.191, 12.506, 7.666], [9.227, 5.128, 2.951], [8.477, 7.264, 14.013], [6.187, 8.174, 10.677], [1.57, 12.866, 13.21], [13.795, 4.874, 5.828], [8.68, 5.005, 10.732], [3.018, 3.041, 6.266], [11.742, 7.85, 1.46]]}}, "run_times": ["melt and quench on a learned NEP in LAMMPS, and an anneal on PET-MAD-S 1.6, 6 runs (100 atoms): 889 to 1,438 s each on 4 vCPUs (AMD EPYC).", "r²SCAN+rVV10 relaxation in VASP, 6 runs (100 atoms): 812 to 1,642 s each on 16 vCPUs (AMD EPYC).", "r²SCAN response to a field in VASP, 4 runs (100 atoms): 1,868 to 2,967 s each on 16 vCPUs (AMD EPYC).", "r²SCAN+rVV10 force constants in VASP, 4 runs (100 atoms): 605 to 856 s each on 16 vCPUs (AMD EPYC, Intel Xeon).", "r²SCAN+rVV10 elastic constants in VASP, 6 runs (100 atoms): 756 to 1,399 s each on 16 vCPUs (AMD EPYC, Intel Xeon).", "HSE06 levels in VASP, 4 runs (100 atoms): 131 to 271 s each on 16 vCPUs (AMD EPYC, Intel Xeon).", "r²SCAN optical spectrum in VASP, 4 runs (100 atoms): 372 to 784 s each on 16 vCPUs (AMD EPYC, Intel Xeon)."]}